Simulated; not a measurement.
{"formula": "TiVGaC", "space_group": "P-3m1", "property": "Bader charges", "method": {"name": "r²SCAN, with Bader's analysis of the density", "program": "our DFT code", "known_error": "In our tests on over 100 crystals, our DFT code's and VASP's mean charges of an element differed by 0.01 e in the median, and by about 0.3 e at most, in perchlorates, where our DFT code's match a calculation with all the electrons."}, "notes": ["Sites are numbered by element in the order of the structure's list, and are given only where an element's atoms differ by 0.05 e or more.", "A Bader charge is not an oxidation state: in a salt it's usually smaller, and in an alloy it also counts how the atoms share the space.", "Our own script averages the atoms' charges, and gives any maximum of the density on a bond between two like atoms of a non-metal or metalloid to those atoms.", "Electrons between the atoms, as in an electride, count as an atom's unless the density has a maximum there."], "values": {"mean_charges_e": {"Ti": 1.49, "V": 1.23, "Ga": -0.79, "C": -1.93}, "charges_of_unlike_sites_e": {"C1": -2.04, "C2": -1.83}, "mean_basin_volumes_Å3": {"Ti": 9.4, "V": 9.7, "Ga": 19.8, "C": 11.7}}, "structure": {"cell": {"a": 2.993, "c": 13.063}, "sites": [["Ti", "2d", "1/3", "2/3", 0.0892], ["V", "2d", "1/3", "2/3", 0.4182], ["Ga", "2d", "1/3", "2/3", 0.7424], ["C", "1a", 0, 0, 0], ["C", "1b", 0, 0, 0.5]], "relaxed_in": "r²SCAN", "starting_structure": "a calculated one, made by putting other elements into a structure from the Materials Project or the Crystallography Open Database and relaxing it with the learned potential PET-OMat"}, "ground_state": {"method": "r²SCAN", "program": "our DFT code", "energy_above_hull_meV_per_atom": 9, "magnetic_order": "none"}, "run_times": {"this_property": ["Our DFT code, r²SCAN single point with Bader charges (8 atoms, 972 k-points): 21 s on 4 vCPUs (AMD EPYC)."]}}